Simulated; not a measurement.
{"material": "amorphous La₅₈Nb₄₂ oxide", "nominal_atomic_percent": {"La": 19.86, "Nb": 14.38, "O": 65.75}, "how_its_cells_were_made": "The learned potential PET-MAD-S 1.6 cooled 6 melts of about 99 atoms (starting temperature 3400 to 4300 K) at 75 to 94 K/ps, with its pressure corrected to DFT's, to 45% of their starting temperature, and then to 300 K in a few ps. VASP, in r²SCAN+rVV10 without spin, then relaxed each glass's atoms and volume at 0 K. Springs kept the hot anions from pairing. So fast a quench leaves more disorder than a real glass has, and the composition may really crystallise or unmix.", "cell": "Number 3 of 6. One cell's values scatter about the glass's.", "atoms_in_the_cell": {"La": 19, "Nb": 15, "O": 66}, "structure": {"method": "A learned potential's quench, last relaxed in r²SCAN+rVV10 by our DFT code.", "cubic_cell_side_angstrom": 11.336, "positions_angstrom": {"La": [[2.92, 11.16, 2.5], [5.61, 2.86, 2.08], [8.55, 1.01, 2.95], [5.12, 1.47, 5.77], [6.27, 6.22, 11.13], [0.06, 10.74, 11.15], [5.3, 7.58, 7.43], [5.14, 8.14, 3.51], [0.27, 9.31, 7.86], [9.53, 1.41, 8.36], [3.31, 4.49, 9.35], [8.75, 7.31, 5.78], [9.67, 4.87, 2.99], [11.18, 10.1, 4.17], [5.16, 9.8, 0.03], [2.77, 4.94, 1.72], [1.92, 1.31, 7.7], [10.86, 6.4, 10.31], [1.36, 6.89, 5.23]], "Nb": [[2.67, 7.7, 10.47], [1.58, 8.05, 2.14], [8.56, 8.36, 1.97], [8.02, 10.55, 6.08], [10.69, 4.33, 6.8], [0.01, 3.11, 0.48], [3.04, 10.02, 5.85], [0.91, 2.66, 3.94], [3.22, 1.75, 11.21], [8.27, 9.28, 9.14], [8.43, 3.58, 11.24], [5.99, 4.95, 4.62], [6.22, 1.4, 10.2], [7.21, 4.55, 8.06], [3.06, 4.15, 5.75]], "O": [[4.06, 8.46, 9.49], [8.9, 3.7, 7.32], [1.91, 6.4, 9.32], [10.35, 5.59, 5.32], [6.29, 4.02, 6.5], [9.18, 10.49, 10.26], [0.66, 0.93, 3.34], [8.12, 5.05, 9.98], [1.28, 6.79, 0.77], [2.14, 2.26, 5.33], [10.64, 3.1, 4.69], [4.59, 3.46, 4.53], [10.79, 8.44, 5.82], [6.68, 11.05, 9.67], [6.9, 8.28, 9.99], [7.4, 1.99, 0.47], [1.41, 4.77, 6.57], [4.28, 3.58, 0.05], [9.47, 7.71, 0.57], [7.29, 9.05, 7.35], [7.42, 2.72, 9.37], [9.25, 10.1, 2.3], [3.1, 8.67, 0.83], [2.95, 11.24, 11.18], [7.59, 6.24, 7.55], [4.59, 1.74, 9.45], [3.82, 11.33, 4.59], [0.97, 1.52, 0.54], [1.18, 4.33, 11.1], [6.5, 1.41, 3.61], [9.31, 10.46, 7.57], [8.7, 7.08, 3.31], [2.06, 4.46, 4.04], [11.26, 2.59, 7.4], [6.4, 6.7, 5.2], [5.57, 5.27, 8.95], [9.97, 4.79, 0.49], [0.25, 0.12, 8.93], [3.64, 3.13, 7.23], [7.3, 4.53, 1.12], [2.27, 8.42, 6.81], [5.16, 0.96, 0.47], [3.95, 5.8, 5.94], [3.73, 11.16, 7.17], [7.59, 9.37, 4.69], [2.22, 2.43, 9.77], [6.74, 8.16, 1.45], [3.16, 2.19, 1.85], [9.35, 0.12, 5.04], [10.7, 5.54, 8.12], [2.2, 9.27, 4.05], [3.86, 6.24, 11.19], [5.21, 5.45, 2.94], [0.98, 8.74, 10.19], [0.56, 3.75, 2.27], [9.63, 8.06, 8.87], [7.08, 0.67, 6.69], [10.02, 2.55, 10.43], [0.14, 7.52, 3.22], [1.22, 10.8, 6.16], [4.9, 10.0, 2.27], [2.87, 6.99, 3.09], [7.54, 4.23, 3.95], [4.64, 8.86, 5.68], [9.56, 2.71, 1.68], [0.87, 9.84, 1.87]]}}, "density": {"method": "The volume that VASP's r²SCAN+rVV10 gave after the learned potential's quench.", "known_error": "It was 4% from the measured density (root mean square) in 45 oxide glasses and dense films.", "g_per_cm3": 5.8}, "thermal_conductivity": {"method": "Calculated by the harmonic theory of Allen and Feldman, in r²SCAN+rVV10 without spin, by our plane-wave PAW DFT code. That relaxed the cell's atoms again at its volume, to 0.003 eV/Å, and found its force constants by perturbation theory, at 500 eV and Γ. They were interpolated to 4×4×4 wavevectors, with the long-ranged forces of the Born charges. A mode's diffusivity sums its couplings to the others by the heat flux, and we gave that sum's delta function a Gaussian's standard deviation of 0.95 meV, which is four spacings of the lower half of the modes. The modes have Bose–Einstein statistics, and the structure is frozen at every temperature. Anharmonicity, the long free paths of sound waves, any electrons' heat and a film's interfaces are left out.", "known_error": "It usually reads low, and it failed its check on films. For about 55 bulk oxide glasses at room temperature, it gave a median 0.8 of the measured value, and 0.65 to 1.1 for eight in ten. About a quarter of those were measured as diffusivities, which we multiplied by our own heat capacities. For 19 oxide and nitride films the median was 0.8 too, but that range was 0.5 to 1.6, and it predicted the changes between one laboratory's films no better than assuming none. In–Zn and In–Ga–Zn oxides read 0.45 to 0.75, and no oxide of Hf or Zr could be checked. Other temperatures are nearly unchecked, and the cold values can be much lower still, as Si₃N₄'s was at 100 K.", "cautions": ["Some of these results are doubtful; see the notes after them."], "at_300_k_w_per_m_k": 0.71, "along_x_y_and_z_at_300_k_w_per_m_k": [0.725, 0.698, 0.706], "by_temperature_w_per_m_k": {"100 K": 0.39, "150 K": 0.516, "200 K": 0.604, "250 K": 0.666, "300 K": 0.71, "400 K": 0.764, "500 K": 0.794, "600 K": 0.812}, "notes_on_the_results": {"cautions": ["In this cell, some interpolated modes away from Γ are imaginary, and are left out."]}}, "dielectric_response": {"method": "Perturbation theory in r²SCAN+rVV10 by our DFT code, on a shifted 2×2×2 mesh, with the ions' part from the harmonic modes at Γ. One soft mode can dominate that part in a cell.", "known_error": "These weren't themselves checked against measurements. In 356 oxide cells both constants were a median 2% above those of a method in VASP, whose static constant erred by about 25% against measured oxides. That one was 1.6 to 1.8 times too high for five of nine films with much La or Zr, and only 0.4 to 0.6 of the four highest measured constants, those of Nb₂O₅, SrTa₂O₆, LaLuO₃ and a bismuth borate.", "electronic_dielectric_constant": 4.46, "static_dielectric_constant": 25.5, "mean_born_charges_e": {"La": 4.32, "Nb": 5.49, "O": -2.49}}, "run_times": ["r²SCAN+rVV10 relaxation, perturbation theory with a field and Allen–Feldman sums in our DFT code (100 atoms): 697 s on 16 vCPUs (AMD EPYC)."]}